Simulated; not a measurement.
{"material": "amorphous SiO₂/largely crystalline HfO₂ with an oxide layer of 75% Mo and 25% Gd", "family": "dipole layers between amorphous silica and largely crystalline hafnia", "design": {"dopant": "Mo", "codopant": "Gd", "share": 25}, "added_cations_1e14_per_cm2": {"Gd": 1.81, "Mo": 5.44}, "method": "Learned potentials made this structure. NEP89 quenched the two films, and PET-MAD relaxed them, and then, with every mass set to 25 u, melted the middle of the stack at 5000 K, held it at 3200 K for 4.5 ps, cooled it to 1400 K in 9 ps and then to 100 K, and relaxed it. r²SCAN in VASP at 420 eV (PAW, Γ point, dipole correction) then relaxed it for up to 12 steps, towards 0.12 eV/Å. Atoms tagged 0 stayed where the potentials put them, and those tagged 2 moved as one body. A threshold shift is the vacuum step of a blank, which is the same stack with a layer of HfO₂, less this stack's. The learned potential is poor for open 4f shells, so it melted Y in place of Gd, and only the DFT relaxation tells the two apart. There Gd is trivalent, with its 4f electrons held in the core, so their levels are left out of the gap. Our DFT code has no PAW file of Eu, Gd or Yb with 4f in the core, so VASP calculated these cells. The undoped ones are our DFT code's.", "check_against_measurements": "This method missed its check: for six elements, differences between mean shifts were 0.32 V off, where 0.25 was allowed and predicting no change gives 0.44. That supports a large change's direction, and not its size. The other quantities are unchecked. Measured with Gd alone, in other stacks: about −0.35 V from a cap of unknown dose, though +0.11 V without the gate's silicon overlayer (Caraveo-Frescas et al., Applied Physics Letters, 2012). No measured shift was compared for Mo.", "limits": "There is no silicon channel, gate metal or fixed charge, and the layer was put at the interface by hand. The potentials have no explicit long-range electrostatics. PET-MAD's energies favour large dipoles more than r²SCAN's do, so it probably exaggerates differences between layers. The slab's free faces can set its gap. The melt's height is fixed by an assumed volume for each oxide, which the added thickness mostly repeats.", "note": "This is one small glass. Its step scatters from glass to glass by 0.6 to 1.2 V, depending on the layer, so only the mean of many is a prediction. A state's shares are of its weight inside VASP's PAW spheres, and another division would give other shares.", "zero_of_the_shifts": "The blank only adds HfO₂ to HfO₂, which should shift nothing, yet its vacuum step lies 0.26 ± 0.05 V from that of the stack with no layer, for an unknown cause. So the zero of these shifts is unsure by about that much, and those from the blank were mostly more negative than the measured ones.", "threshold_shift_of_all_cells_V": {"mean": -0.372, "standard_error": 0.076, "cells": 127, "mean_from_the_stack_with_no_layer": -0.111}, "r2SCAN": {"vacuum_step_hafnia_less_silica_eV": -1.086, "slab_gap_eV": 2.135, "highest_filled_state_shares": {"O": 0.95, "Si": 0.0, "Hf": 0.05, "Mo": 0.0, "Gd": 0.0}, "lowest_empty_state_shares": {"O": 0.24, "Si": 0.0, "Hf": 0.03, "Mo": 0.72, "Gd": 0.01}, "threshold_shift_V": -0.498, "largest_force_left_eV_per_angstrom": 0.102, "dopants": {"Gd": {"effective_coordination_number": 6.51, "oxygen_bond_angstrom": 2.372, "share_of_its_oxygens_on_Si": 0.0, "share_of_its_oxygens_on_Hf": 0.69}, "Mo": {"effective_coordination_number": 3.93, "oxygen_bond_angstrom": 1.792, "share_of_its_oxygens_on_Si": 0.09, "share_of_its_oxygens_on_Hf": 0.27}}, "Si_O_Si_bridges": 47, "oxygens_on_one_Si": 2, "O_O_bonds": 0}, "structure_from_the_learned_potentials": {"cell_angstrom": [10.5, 10.5, 31.0], "elements": "O O Si O O O O Si O O O Si O O O Si O Si Si O O O O O O O Si O Si Si O O O Si O O Si O Si O Si O O O O Si O O Si O Si O O O O Si O O Si O O Si Si O O Si Si O Si Si O O O Hf O Hf O Hf Hf Hf Hf Hf O O O O O Hf O O O O O O O Hf O Hf O Hf O Hf O O Hf O Hf O Hf O O O Hf O O O O Hf O O O O O Hf O Hf Hf O O O Hf O Hf O O O O Hf O Hf O O O O O O Mo O Mo O O Mo O O O O O Gd Mo O O O Mo O Mo O Gd O O O O O O", "tags": "01110110011110011111010011011001010100000110011000001100011110110000110111122212122222121112121122212221112212111122212212121121121111112222212111111111111111111111111111111", "positions_angstrom": [[8.967, 6.445, 8.535], [9.975, 0.065, 13.013], [2.342, 2.835, 11.937], [5.019, 6.66, 10.185], [9.405, 0.626, 8.421], [8.088, 6.134, 12.767], [9.236, 4.917, 10.658], [9.169, 3.607, 6.666], [5.308, 5.463, 5.707], [5.618, 3.016, 13.395], [8.094, 8.86, 12.901], [7.495, 7.543, 12.213], [3.418, 7.737, 11.968], [7.286, 8.563, 8.299], [1.901, 3.538, 7.948], [0.801, 0.403, 12.174], [8.408, 0.069, 10.89], [2.046, 4.365, 9.328], [9.622, 10.356, 9.814], [2.829, 9.455, 10.026], [4.008, 9.13, 7.788], [3.64, 4.685, 9.466], [6.119, 5.39, 8.14], [0.86, 5.498, 9.208], [4.611, 10.196, 11.734], [7.484, 1.011, 13.191], [3.455, 10.267, 8.783], [8.002, 3.472, 12.414], [3.236, 9.3, 11.589], [6.698, 5.622, 6.588], [3.082, 10.198, 5.626], [0.453, 0.358, 10.577], [2.336, 0.606, 7.959], [8.446, 10.386, 12.523], [7.866, 4.524, 6.241], [1.214, 1.898, 12.583], [9.377, 0.523, 6.794], [7.292, 7.122, 6.232], [1.704, 3.716, 6.345], [3.676, 7.601, 5.492], [1.979, 0.696, 6.364], [2.011, 9.874, 12.466], [5.926, 7.622, 12.468], [3.804, 6.419, 7.672], [4.608, 0.813, 9.306], [4.458, 4.147, 13.562], [6.174, 1.886, 11.142], [8.884, 2.026, 6.342], [8.414, 7.812, 9.209], [9.402, 3.874, 8.251], [4.685, 5.792, 8.863], [0.396, 0.261, 6.217], [2.968, 3.672, 13.15], [5.438, 1.972, 19.737], [2.661, 4.949, 5.782], [9.754, 5.168, 9.156], [0.123, 4.007, 5.984], [1.655, 3.634, 10.713], [6.832, 2.362, 12.555], [4.712, 5.392, 12.561], [7.766, 7.5, 10.631], [7.172, 8.71, 6.665], [8.853, 4.819, 12.202], [3.54, 1.997, 11.298], [8.358, 9.813, 6.296], [4.127, 9.036, 6.171], [3.829, 6.07, 6.089], [2.122, 2.226, 5.789], [4.73, 6.804, 11.788], [4.793, 1.094, 10.889], [5.762, 9.239, 5.999], [9.698, 8.778, 9.438], [0.192, 6.982, 21.301], [7.135, 3.326, 20.136], [10.349, 7.485, 14.702], [3.767, 9.458, 23.973], [0.266, 5.577, 25.453], [2.014, 1.621, 25.076], [3.753, 8.467, 20.128], [7.263, 4.214, 23.983], [5.478, 5.915, 21.41], [2.016, 6.874, 25.081], [9.006, 5.624, 23.501], [7.268, 8.022, 25.508], [9.003, 0.373, 23.49], [0.265, 8.019, 25.504], [3.788, 9.744, 21.811], [0.265, 4.211, 23.978], [7.22, 4.472, 21.843], [2.189, 7.276, 19.722], [1.899, 3.263, 16.008], [5.518, 8.343, 23.692], [5.505, 4.523, 19.888], [2.014, 5.623, 23.498], [0.315, 4.49, 21.847], [4.657, 0.695, 18.125], [7.263, 2.769, 25.506], [7.265, 9.46, 23.973], [9.012, 3.097, 23.689], [8.999, 5.878, 21.334], [9.014, 8.344, 23.689], [0.264, 9.459, 23.975], [7.26, 0.327, 25.447], [8.032, 2.397, 18.46], [7.177, 8.401, 20.14], [0.24, 9.768, 21.763], [9.011, 1.623, 25.075], [5.514, 3.097, 23.692], [1.978, 0.598, 21.307], [5.517, 5.626, 23.499], [10.477, 1.737, 21.154], [1.869, 5.692, 14.803], [0.467, 3.388, 20.119], [4.457, 4.426, 15.16], [3.767, 0.324, 25.446], [2.017, 3.094, 23.686], [0.266, 2.767, 25.499], [9.008, 0.395, 21.408], [5.512, 0.374, 23.488], [3.766, 8.018, 25.503], [9.02, 4.279, 19.988], [2.015, 8.344, 23.689], [3.756, 7.05, 21.688], [5.517, 6.873, 25.086], [7.202, 9.693, 21.833], [3.754, 3.269, 20.174], [5.513, 1.62, 25.076], [6.151, 0.647, 17.052], [3.802, 4.495, 21.843], [0.257, 0.326, 25.446], [5.504, 0.657, 21.407], [2.938, 5.397, 17.409], [2.0, 6.006, 21.361], [7.27, 7.002, 21.662], [1.604, 8.171, 16.984], [3.782, 1.773, 21.619], [7.262, 5.577, 25.463], [9.014, 6.874, 25.085], [3.762, 2.766, 25.505], [3.765, 4.21, 23.98], [2.012, 0.371, 23.493], [7.588, 6.897, 15.71], [3.765, 5.576, 25.455], [5.479, 7.325, 19.874], [2.071, 2.083, 19.872], [3.857, 8.55, 15.133], [9.002, 3.528, 17.298], [10.24, 4.831, 13.099], [0.204, 5.744, 14.659], [8.884, 9.714, 15.57], [3.233, 0.494, 16.63], [3.039, 9.19, 16.459], [9.861, 4.89, 15.992], [7.386, 1.738, 21.354], [8.7, 7.098, 19.605], [4.084, 9.0, 17.958], [7.826, 5.035, 17.661], [0.361, 8.414, 19.454], [8.065, 6.911, 17.321], [9.762, 7.45, 17.238], [2.09, 4.584, 19.918], [0.073, 3.245, 18.047], [10.48, 9.112, 16.017], [8.645, 9.952, 19.66], [3.319, 3.959, 16.606], [7.194, 8.388, 17.93], [8.156, 0.226, 17.492], [10.363, 9.96, 17.627], [3.979, 2.817, 17.94], [2.167, 9.864, 19.784], [8.794, 2.384, 16.044], [5.464, 9.947, 19.786], [1.263, 9.941, 15.197]]}, "structure_after_r2SCAN": {"cell_angstrom": [10.5, 10.5, 31.0], "elements": "O O Si O O O O Si O O O Si O O O Si O Si Si O O O O O O O Si O Si Si O O O Si O O Si O Si O Si O O O O Si O O Si O Si O O O O Si O O Si O O Si Si O O Si Si O Si Si O O O Hf O Hf O Hf Hf Hf Hf Hf O O O O O Hf O O O O O O O Hf O Hf O Hf O Hf O O Hf O Hf O Hf O O O Hf O O O O Hf O O O O O Hf O Hf Hf O O O Hf O Hf O O O O Hf O Hf O O O O O O Mo O Mo O O Mo O O O O O Gd Mo O O O Mo O Mo O Gd O O O O O O", "tags": "01110110011110011111010011011001010100000110011000001100011110110000110111122212122222121112121122212221112212111122212212121121121111112222212111111111111111111111111111111", "positions_angstrom": [[8.967, 6.445, 8.535], [9.966, 0.072, 13.019], [2.331, 2.842, 11.94], [5.005, 6.643, 10.199], [9.405, 0.626, 8.421], [8.05, 6.157, 12.766], [9.235, 4.932, 10.665], [9.169, 3.607, 6.666], [5.308, 5.463, 5.707], [5.617, 3.064, 13.425], [8.08, 8.883, 12.9], [7.475, 7.572, 12.208], [3.4, 7.75, 11.973], [7.286, 8.563, 8.299], [1.901, 3.538, 7.948], [0.793, 0.418, 12.184], [8.404, 0.093, 10.893], [2.044, 4.364, 9.328], [9.62, 10.366, 9.819], [2.829, 9.465, 10.032], [4.008, 9.13, 7.788], [3.637, 4.682, 9.459], [6.119, 5.39, 8.14], [0.86, 5.498, 9.208], [4.608, 10.206, 11.738], [7.47, 1.038, 13.19], [3.455, 10.267, 8.783], [7.991, 3.497, 12.409], [3.229, 9.314, 11.599], [6.698, 5.622, 6.588], [3.082, 10.198, 5.626], [0.449, 0.364, 10.586], [2.336, 0.606, 7.959], [8.434, 10.409, 12.527], [7.866, 4.524, 6.241], [1.195, 1.916, 12.586], [9.377, 0.523, 6.794], [7.292, 7.122, 6.232], [1.704, 3.716, 6.345], [3.676, 7.601, 5.492], [1.979, 0.696, 6.364], [2.007, 9.893, 12.478], [5.906, 7.662, 12.446], [3.804, 6.419, 7.672], [4.608, 0.813, 9.306], [4.436, 4.173, 13.604], [6.143, 1.92, 11.163], [8.884, 2.026, 6.342], [8.414, 7.812, 9.209], [9.402, 3.874, 8.251], [4.685, 5.792, 8.863], [0.396, 0.261, 6.217], [2.968, 3.686, 13.14], [5.33, 2.182, 19.794], [2.661, 4.949, 5.782], [9.754, 5.168, 9.156], [0.123, 4.007, 5.984], [1.65, 3.642, 10.715], [6.816, 2.396, 12.57], [4.701, 5.431, 12.618], [7.761, 7.514, 10.63], [7.172, 8.71, 6.665], [8.838, 4.851, 12.211], [3.51, 1.983, 11.293], [8.358, 9.813, 6.296], [4.127, 9.036, 6.171], [3.829, 6.07, 6.089], [2.122, 2.226, 5.789], [4.712, 6.817, 11.801], [4.782, 1.104, 10.891], [5.762, 9.239, 5.999], [9.694, 8.784, 9.449], [0.07, 7.161, 21.375], [7.017, 3.53, 20.189], [10.349, 7.612, 14.756], [3.645, 9.676, 24.005], [0.144, 5.795, 25.485], [1.892, 1.84, 25.108], [3.637, 8.674, 20.175], [7.141, 4.432, 24.015], [5.359, 6.125, 21.452], [1.894, 7.092, 25.113], [8.883, 5.842, 23.533], [7.145, 8.24, 25.54], [8.881, 0.592, 23.522], [0.143, 8.238, 25.536], [3.682, 9.953, 21.855], [0.143, 4.429, 24.01], [7.094, 4.682, 21.882], [2.072, 7.492, 19.788], [1.773, 3.207, 15.969], [5.396, 8.562, 23.724], [5.389, 4.726, 19.943], [1.892, 5.841, 23.53], [0.204, 4.695, 21.897], [4.573, 0.888, 18.18], [7.14, 2.987, 25.538], [7.142, 9.678, 24.005], [8.89, 3.316, 23.721], [8.868, 6.074, 21.388], [8.892, 8.562, 23.721], [0.142, 9.677, 24.007], [7.137, 0.545, 25.479], [7.943, 2.609, 18.521], [7.057, 8.61, 20.188], [0.121, 9.975, 21.794], [8.889, 1.841, 25.107], [5.391, 3.315, 23.724], [1.871, 0.813, 21.36], [5.394, 5.844, 23.532], [10.336, 1.942, 21.186], [1.831, 5.73, 14.793], [0.352, 3.6, 20.187], [4.378, 4.423, 15.208], [3.644, 0.542, 25.478], [1.894, 3.312, 23.718], [0.143, 2.985, 25.531], [8.885, 0.615, 21.461], [5.39, 0.592, 23.52], [3.643, 8.237, 25.536], [8.902, 4.474, 20.063], [1.893, 8.562, 23.721], [3.643, 7.258, 21.723], [5.394, 7.091, 25.118], [7.091, 9.905, 21.869], [3.636, 3.471, 20.229], [5.391, 1.838, 25.108], [6.102, 0.878, 17.163], [3.679, 4.711, 21.886], [0.135, 0.545, 25.478], [5.394, 0.863, 21.45], [2.62, 5.42, 17.353], [1.893, 6.205, 21.407], [7.144, 7.212, 21.706], [1.64, 8.293, 16.877], [3.682, 1.977, 21.658], [7.14, 5.795, 25.495], [8.892, 7.092, 25.117], [3.64, 2.984, 25.538], [3.643, 4.429, 24.012], [1.89, 0.59, 23.525], [7.604, 7.13, 15.775], [3.643, 5.794, 25.487], [5.367, 7.542, 19.927], [1.944, 2.306, 19.972], [3.953, 8.739, 15.161], [8.925, 3.724, 17.366], [10.197, 4.902, 13.141], [0.16, 5.863, 14.682], [8.914, 9.853, 15.622], [3.284, 0.709, 16.581], [3.042, 9.401, 16.419], [9.839, 5.077, 16.067], [7.275, 1.942, 21.386], [8.572, 7.29, 19.672], [3.969, 9.236, 18.015], [7.786, 5.246, 17.71], [0.212, 8.654, 19.609], [8.042, 7.136, 17.4], [9.74, 7.678, 17.357], [1.979, 4.789, 19.972], [-0.004, 3.458, 18.125], [10.528, 9.281, 16.08], [8.568, 10.148, 19.711], [3.132, 3.996, 16.596], [7.134, 8.612, 17.99], [8.136, 0.405, 17.501], [10.423, 10.158, 17.667], [3.809, 2.963, 18.019], [2.084, 10.095, 19.846], [8.75, 2.57, 16.104], [5.363, 10.153, 19.838], [1.296, 10.135, 15.226]]}, "run_times": ["melt and quench of 2 cells with the learned potential PET-MAD, 64 runs (173 atoms): 2,677 to 6,083 s each on 4 vCPUs (AMD EPYC, Intel Xeon).", "r²SCAN relaxation in VASP, 128 runs (173 atoms): 1,698 to 10,120 s each on 16 vCPUs (AMD EPYC, Intel Xeon).", "HSE06 single point in VASP, 4 runs (173 atoms): 1,449 to 2,208 s each on 16 vCPUs (AMD EPYC, Intel Xeon)."]}